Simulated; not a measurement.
{"title": "Co-reactant's ligand exchange, on β-Si₃N₄(0001) with 6.0 NH₂ and 6.0 NH per nm²: first HfCl₄ binds at N–H and loses Cl as HCl; and in this step NH₃ replaces the grafted group's Cl with NH₂, releasing HCl, helped by one NH₃ from the gas, which leaves bound to the hydrogen halide", "sort": "co-reactant's ligand exchange", "process": "Steps of this sort occur in a co-reactant's half-cycle of atomic layer deposition. These molecules and this surface are one of many combinations that were calculated for comparison, and need not be a working process.", "equation": "N–HfCl₃* + NH₃ + NH₃ → N–HfCl₂(NH₂)* + NH₃·HCl", "notation": "A star marks what is bound to the surface. The atoms before a grafted atom count the surface's hydrogens that its ligands have taken, and it may be bonded to more. Energies from the gas include the helping molecule's own adsorption.", "surface": "β-Si₃N₄(0001) with 6.0 NH₂ and 6.0 NH per nm², carrying the product of N–H* + HfCl₄ → N–HfCl₃* + HCl. Its Hf atom is bonded to one N and three NH₂ of the face's own", "molecules": ["HfCl₄, hafnium tetrachloride", "NH₃, ammonia"], "series": [{"series": "on β-Si₃N₄(0001) with 6.0 NH₂ and 6.0 NH per nm²: first MCl₄ binds at N–H and loses Cl as HCl; and in this step NH₃ replaces the grafted group's Cl with NH₂, releasing HCl, helped by one NH₃ from the gas, which leaves bound to the hydrogen halide", "what_changes": "the central atom M", "here": "Hf"}, {"series": "on β-Si₃N₄(0001) with 6.0 NH₂ and 6.0 NH per nm²: first HfCl₄ binds at N–H and loses Cl as HCl; and in this step NH₃ replaces the grafted group's Cl with NH₂, releasing HCl, with or without a helper, whose own adsorption counts in energies from the gas", "what_changes": "the helping molecule", "here": "one NH₃ from the gas, which leaves bound to the hydrogen halide"}], "method": {"slab": "The slab was cut from the bulk crystal, with five atomic planes. Its lowest layers are held at the bulk's places, and their cut bonds are capped with H. Its top was annealed with the learned potential PET-MAD-S 1.6, and r²SCAN+rVV10 then chose among several forms. The cell has r²SCAN+rVV10's own lattice constants. The crystal's own narrow channels run straight through the slab, to its held back. For this record DFT relaxed all but the 60 held atoms of the slab's 162 (HfSi₄₅N₆₉H₄₄Cl₃), in a periodic cell of 13.16 by 13.16 Å at 120° (1.50 nm²) that is 27.5 Å high.", "dft": "Plane-wave PAW DFT in our DFT code, with a cutoff of 510 eV (around which the plane waves fade out), the Γ point alone, Gaussian smearing of 0.01 eV and a dipole correction. Each gas is one molecule in a box, at the same cutoff. Structures were converged on r²SCAN+rVV10's own forces, to 0.03 eV/Å unless a doubt says otherwise, by our optimiser, in which a learned potential only chooses the next point. Each energy is then a single point with a search for lower electronic states, magnetic ones included. The values in HSE06-D3(BJ), rev-vdW-DF2, RPBE and ωB97M-V are such single points on r²SCAN+rVV10's structures, and not those methods' own minima or saddles. RPBE has no dispersion term, so can put a state that dispersion binds, as it does a large adsorbed molecule, far too high.", "search": "Paths were searched with the potential PET-MAD (PET-MAD-S 1.6, learned from r²SCAN without spin), with D3(BJ) added. From 3 choices of reacting atoms it relaxed 224 poses with the bonds half made, tried to climb from 37 of them to saddles, and drove the bonds from 20 other starts, and found 13 paths, repeats included. A second learned potential made 172 further searches for saddles and relaxed 200 poses of the adsorbed gas. The path that is given began as the second potential's proposal. 7 of the lowest paths were then tried in DFT. The record gives one that runs downhill from the gas if there is one, and otherwise the lowest, preferring those without side reactions. Each saddle has a negative curvature in DFT, and was followed down on both sides. A lower path, or another reaction altogether, may exist. Any barrier between the gas and the path's start wasn't searched for in DFT.", "zero_point_terms": "They are harmonic, from the vibrations of 10 atoms at and around the reacting bonds, with all the others held. Each is for r²SCAN+rVV10's own states, and needn't suit a method whose value is between others.", "warnings": "The optimiser's points go through the program's interface for dynamics, which can warn of a trajectory's energy whenever the search jumps to an unrelated structure. A real change of electronic state at a given structure shows against its single point, and is then listed as a doubt."}, "known_errors": ["This sort of step missed our check against measurements. Against 4 measured apparent activation energies, of silanes with silica's OH and of water with Al–CH₃, with zero-point terms added, r²SCAN+rVV10 was off by 0.27 eV on average (31% of their mean size), and too low in 2. On the same structures the error was 0.26 eV (30%) in HSE06-D3(BJ), 0.28 eV (33%) in rev-vdW-DF2, 0.48 eV (56%) in RPBE. Of 5 differences over 0.3 eV between those cases, r²SCAN+rVV10 had the right sign in 3, and was off by 0.45 eV (55%) on average. One reference was measured in supercritical CO₂, and one is our slope through two measured rates. No barrier of a metal precursor, or on a nitride, was checked. As a rough test of energies, one molecule's ligand exchanges in r²SCAN+rVV10 released this share of a whole cycle's measured heat, which includes the film's condensation: 72% for Al₂O₃.", "In 97 random steps of this kind, searched with one potential, a second search with twice the tries found a path more than 0.1 eV lower, or one with no barrier, in 16, where barriers averaged 0.9 eV. Three slower ones hadn't ended, and neither search can find a mechanism that wasn't among its routes.", "On our structures, mostly of non-metals, VASP's single points repeated 133 of r²SCAN+rVV10's barriers to 0.008 eV on average (1% of their mean size), and 159 reaction energies to 0.012 eV (1%). A finer k-mesh moved such values by under 0.01 eV on average (under 1%), and by 0.17 eV at most.", "Energies are electronic ones, extrapolated to no smearing, with no zero-point, thermal or entropy terms and no spin–orbit coupling. They hold for this slab and coverage, and the slab's size wasn't varied for this case."], "reacting_bonds": {"site_and_mechanism": "at the grafted Hf, with NH₃ taking the proton", "bonds_to_form": ["Hf159–N163"], "bonds_to_break": ["N163–H164", "Hf159–Cl160"], "pairs_that_the_search_drew_together": ["H164–N167", "H164–Cl160"]}, "outcome": "Three saddles were found on the path. The path's largest rise is from the path's start to the products apart.", "values": [{"quantity": "barrier", "definition": "The energy of saddle 2 less that of the path's start. It's the path's largest rise from a minimum to a later saddle. In ωB97M-V, another of the path's saddles or minima gives a larger value, which is the one given.", "eV": {"r²SCAN+rVV10": 0.57, "HSE06-D3(BJ)": 0.62, "rev-vdW-DF2": 0.6, "RPBE": 0.88, "ωB97M-V": 0.66}, "agreement": "The slab's 4 methods with dispersion span 0.09 eV, or 16% of r²SCAN+rVV10's value.", "zero_point_term_to_add_eV": {"r²SCAN+rVV10": 0.08}}, {"quantity": "saddle's energy from the gas", "definition": "The energy of saddle 2 less that of the reactants apart. It's negative where the saddle lies below the gas's level. In ωB97M-V, another of the path's saddles or minima gives a larger value, which is the one given.", "eV": {"r²SCAN+rVV10": -0.37, "HSE06-D3(BJ)": -0.33, "rev-vdW-DF2": -0.3, "RPBE": 0.57, "ωB97M-V": -0.24}, "agreement": "The slab's 4 methods with dispersion agree on the sign, and span 0.13 eV, or 35% of r²SCAN+rVV10's value. RPBE, without dispersion, has the opposite sign to r²SCAN+rVV10.", "zero_point_term_to_add_eV": {"r²SCAN+rVV10": 0.22}}, {"quantity": "reverse barrier, out of an earlier well", "definition": "The energy of saddle 2 less that of intermediate 3. It's the largest such rise on the way back from the path's end. Intermediate 3 comes before the step's own change is complete, and from the path's end back to it the largest rise is only 0.01 eV in r²SCAN+rVV10.", "eV": {"r²SCAN+rVV10": 0.43, "HSE06-D3(BJ)": 0.47, "rev-vdW-DF2": 0.44, "RPBE": 0.56, "ωB97M-V": 0.39}, "agreement": "The slab's 4 methods with dispersion span 0.08 eV, or 19% of r²SCAN+rVV10's value.", "zero_point_term_to_add_eV": {"r²SCAN+rVV10": 0.02}}, {"quantity": "largest rise", "definition": "Each method's own largest rise from one state to a later one, between the reactants and the products, among the states that it calculated. In r²SCAN+rVV10 it's from the path's start to the products apart.", "eV": {"r²SCAN+rVV10": 1.67, "HSE06-D3(BJ)": 1.74, "rev-vdW-DF2": 1.58, "RPBE": 1.14, "ωB97M-V": 1.78}, "agreement": "The slab's 4 methods with dispersion span 0.20 eV, or 12% of r²SCAN+rVV10's value.", "zero_point_term_to_add_eV": {"r²SCAN+rVV10": -0.13}}, {"quantity": "adsorption energy", "definition": "The energy of the path's start less that of the reactants apart. It's negative where the gas binds, before it reacts. Only places near the reacting sites were searched.", "eV": {"r²SCAN+rVV10": -0.94, "HSE06-D3(BJ)": -0.96, "rev-vdW-DF2": -0.9, "RPBE": -0.31, "ωB97M-V": -0.9}, "agreement": "The slab's 4 methods with dispersion agree on the sign, and span 0.06 eV, or 6% of r²SCAN+rVV10's value. RPBE, without dispersion, has the same sign as r²SCAN+rVV10.", "zero_point_term_to_add_eV": {"r²SCAN+rVV10": 0.14}}, {"quantity": "reaction energy", "definition": "The energy of the products apart less that of the reactants apart. It's negative where the step releases energy. The surface after was relaxed from this path's end, and may not be in its lowest form.", "eV": {"r²SCAN+rVV10": 0.73, "HSE06-D3(BJ)": 0.78, "rev-vdW-DF2": 0.68, "RPBE": 0.84, "ωB97M-V": 0.88}, "agreement": "The slab's 4 methods with dispersion agree on the sign, and span 0.20 eV, or 27% of r²SCAN+rVV10's value. RPBE, without dispersion, has the same sign as r²SCAN+rVV10.", "zero_point_term_to_add_eV": {"r²SCAN+rVV10": 0.01}}, {"quantity": "reaction energy before anything leaves", "definition": "The energy of the path's end less that of the reactants apart.", "eV": {"r²SCAN+rVV10": -0.46, "HSE06-D3(BJ)": -0.42, "rev-vdW-DF2": -0.41, "RPBE": 0.29, "ωB97M-V": -0.29}, "agreement": "The slab's 4 methods with dispersion agree on the sign, and span 0.17 eV, or 37% of r²SCAN+rVV10's value. RPBE, without dispersion, has the opposite sign to r²SCAN+rVV10.", "zero_point_term_to_add_eV": {"r²SCAN+rVV10": 0.18}}, {"quantity": "desorption energy of what leaves", "definition": "The energy of the products apart less that of the path's end. It includes the surface's relaxation afterwards, and no barrier to it was searched for.", "eV": {"r²SCAN+rVV10": 1.19, "HSE06-D3(BJ)": 1.2, "rev-vdW-DF2": 1.1, "RPBE": 0.54, "ωB97M-V": 1.17}, "agreement": "The slab's 4 methods with dispersion agree on the sign, and span 0.10 eV, or 8% of r²SCAN+rVV10's value. RPBE, without dispersion, has the same sign as r²SCAN+rVV10.", "zero_point_term_to_add_eV": {"r²SCAN+rVV10": -0.17}}], "rate_constants": {"about": "log₁₀ of rates in s⁻¹ over one saddle at one site, by harmonic transition-state theory. Each takes its method's energies, and r²SCAN+rVV10's quantum vibrations of the atoms that the zero-point terms cover, with those under 50 cm⁻¹ raised to that. The spread is that of the methods with dispersion. It isn't the whole error, since tunnelling, other paths, anharmonic motion and the other atoms' entropy are left out. None is given where a barrier is too low for the theory, or from a molecule that the method binds by under 3kT. They haven't been checked against measurements, and aren't rates of growth or etching.", "tables": [{"of": "From the path's start over saddle 2. The molecule can desorb instead, so this doesn't rank gases by how readily they react. In ωB97M-V another saddle or minimum gives a larger rise, so there the step is probably slower. The products lie above this saddle, so the whole step can be far slower.", "rates": [{"celsius": 100, "log10_per_second": {"r²SCAN+rVV10": 2.2, "HSE06-D3(BJ)": 1.5, "rev-vdW-DF2": 1.8, "RPBE": -1.9, "ωB97M-V": 1.5}, "spread_in_decades": 0.7}, {"celsius": 200, "log10_per_second": {"r²SCAN+rVV10": 3.9, "HSE06-D3(BJ)": 3.4, "rev-vdW-DF2": 3.6, "RPBE": 0.7, "ωB97M-V": 3.4}, "spread_in_decades": 0.5}, {"celsius": 300, "log10_per_second": {"r²SCAN+rVV10": 5.0, "HSE06-D3(BJ)": 4.6, "rev-vdW-DF2": 4.8, "RPBE": 2.3, "ωB97M-V": 4.6}, "spread_in_decades": 0.4}, {"celsius": 400, "log10_per_second": {"r²SCAN+rVV10": 5.8, "HSE06-D3(BJ)": 5.4, "rev-vdW-DF2": 5.6, "RPBE": null, "ωB97M-V": 5.4}, "spread_in_decades": 0.4}]}, {"of": "Backwards from intermediate 3 over saddle 2.", "rates": [{"celsius": 100, "log10_per_second": {"r²SCAN+rVV10": 6.0, "HSE06-D3(BJ)": 5.4, "rev-vdW-DF2": 5.8, "RPBE": 4.3, "ωB97M-V": 6.5}, "spread_in_decades": 1.1}, {"celsius": 200, "log10_per_second": {"r²SCAN+rVV10": 7.3, "HSE06-D3(BJ)": 6.9, "rev-vdW-DF2": 7.1, "RPBE": 5.9, "ωB97M-V": 7.7}, "spread_in_decades": 0.8}, {"celsius": 300, "log10_per_second": {"r²SCAN+rVV10": 8.1, "HSE06-D3(BJ)": 7.8, "rev-vdW-DF2": 8.0, "RPBE": 7.0, "ωB97M-V": 8.5}, "spread_in_decades": 0.7}, {"celsius": 400, "log10_per_second": {"r²SCAN+rVV10": 8.7, "HSE06-D3(BJ)": 8.4, "rev-vdW-DF2": 8.6, "RPBE": 7.8, "ωB97M-V": 9.0}, "spread_in_decades": 0.6}]}]}, "notes": ["Where two minima follow each other on the path, the saddle between them wasn't located. They can differ in conformation or in bonding.", "A separate search over sites and conformers found no product of this equation alone that lies more than 0.05 eV below this path's."], "states": {"about": "All of these are r²SCAN+rVV10's, unless a key names another method. An atom's number is its place in the cell, and a bonded neighbour is any atom within about 1.3 times the sum of the covalent radii, which at a saddle can be a mere contact. Energies count from the surface before the step, with any arriving gas far away. An imaginary wavenumber is from DFT's curvature along a direction that the optimiser's model gave, so its size is a lower limit. Stiff vibrations are the harmonic ones above 1300 cm⁻¹, of the atoms around the reacting bonds alone. A slab's gap and edges are those of the whole thin slab at its k-points, surface states and underside included, so they aren't the material's own. Where a molecule has no bound empty level, its LUMO is a state of its box. The dipole is the whole cell's, and is positive where its positive end is on top.", "in_order": [{"state": "the surface before the step", "is": "a minimum", "lengths_Å": {"Hf159–Cl160": 2.44}, "bonded_neighbours_Å": {"Hf159": "N97 2.10, N143 2.41, N133 2.42, N151 2.51, Cl160 2.44, Cl162 2.50, Cl161 2.52, Si86 2.88", "Cl160": "Hf159 2.44"}, "bader_charges_e": {"Hf159": 2.52, "Cl160": -0.7}, "gap_eV": {"r²SCAN+rVV10": 3.57, "HSE06-D3(BJ)": 4.56}, "band_edges_from_the_vacuum_eV": {"r²SCAN+rVV10": {"highest_filled": -5.91, "lowest_empty": -2.34}, "HSE06-D3(BJ)": {"highest_filled": -6.52, "lowest_empty": -1.96}}, "dipole_e_Å": -0.63}, {"state": "the first arriving gas", "is": "a molecule of NH₃", "lengths_Å": {"N163–H164": 1.01}, "stiff_vibrations_per_cm": [1669, 1671, 3472, 3592, 3593], "bonded_neighbours_Å": {"N163": "H165 1.01, H164 1.01, H166 1.01", "H164": "N163 1.01"}, "bader_charges_e": {"N163": -1.05, "H164": 0.35}, "homo_lumo_gap_eV": {"r²SCAN+rVV10": 6.23, "HSE06-D3(BJ)": 6.76}}, {"state": "the second arriving gas", "is": "a molecule of NH₃", "stiff_vibrations_per_cm": [1669, 1671, 3472, 3592, 3593], "bonded_neighbours_Å": {"N167": "H169 1.01, H168 1.01, H170 1.01"}, "bader_charges_e": {"N167": -1.05}, "homo_lumo_gap_eV": {"r²SCAN+rVV10": 6.23, "HSE06-D3(BJ)": 6.76}}, {"state": "the path's start", "is": "a minimum", "energy_eV": -0.94, "lengths_Å": {"Hf159–N163": 4.35, "N163–H164": 1.02, "Hf159–Cl160": 2.48, "H164–N167": 5.55, "H164–Cl160": 2.77}, "bonded_neighbours_Å": {"Hf159": "N97 2.09, N143 2.30, N133 2.40, N151 2.57, Cl162 2.48, Cl160 2.48, Cl161 2.55, Si86 2.90", "Cl160": "Hf159 2.48", "N163": "H165 1.01, H166 1.02, H164 1.02", "H164": "N163 1.02", "N167": "H168 1.01, H169 1.01, H170 1.02"}, "bader_charges_e": {"Hf159": 2.53, "Cl160": -0.72, "N163": -1.11, "H164": 0.38, "N167": -1.08, "sum over the atoms from the gas": 0.03}, "gap_eV": {"r²SCAN+rVV10": 3.51, "HSE06-D3(BJ)": 4.51}, "dipole_e_Å": -0.22}, {"state": "saddle 1", "is": "a saddle", "energy_eV": -0.45, "lengths_Å": {"Hf159–N163": 3.09, "N163–H164": 1.01, "Hf159–Cl160": 2.51, "H164–N167": 5.87, "H164–Cl160": 2.87}, "angles_deg": {"H164–N163–Hf159": 123, "Cl160–Hf159–N163": 63}, "imaginary_wavenumber_per_cm": 100, "bonded_neighbours_Å": {"Hf159": "N97 2.10, N143 2.27, N133 2.43, N151 2.66, Cl160 2.51, Cl162 2.52, Cl161 2.53", "Cl160": "Hf159 2.51", "N163": "H164 1.01, H165 1.01, H166 1.02", "H164": "N163 1.01", "N167": "H168 1.01, H169 1.01, H170 1.02"}, "bader_charges_e": {"Hf159": 2.54, "Cl160": -0.71, "N163": -1.09, "H164": 0.36, "N167": -1.08}, "gap_eV": {"r²SCAN+rVV10": 3.69, "HSE06-D3(BJ)": 4.58}, "dipole_e_Å": 0.04}, {"state": "intermediate 1", "is": "a minimum", "energy_eV": -0.56, "lengths_Å": {"Hf159–N163": 2.49, "N163–H164": 1.01, "Hf159–Cl160": 2.56, "H164–N167": 6.39, "H164–Cl160": 2.82}}, {"state": "intermediate 2", "is": "a minimum", "energy_eV": -0.6, "lengths_Å": {"Hf159–N163": 2.46, "N163–H164": 1.02, "Hf159–Cl160": 2.58, "H164–N167": 2.21, "H164–Cl160": 2.77}}, {"state": "saddle 2", "is": "a saddle", "energy_eV": -0.37, "lengths_Å": {"Hf159–N163": 2.37, "N163–H164": 1.02, "Hf159–Cl160": 3.31, "H164–N167": 2.06, "H164–Cl160": 2.9}, "angles_deg": {"H164–N163–Hf159": 119, "Cl160–Hf159–N163": 58}, "imaginary_wavenumber_per_cm": 73, "bonded_neighbours_Å": {"Hf159": "N97 2.13, N143 2.32, N133 2.36, N163 2.37, N151 2.59, Cl162 2.52, Cl161 2.53, Si86 2.90", "Cl160": "none", "N163": "H165 1.01, H166 1.01, H164 1.02, Hf159 2.37", "H164": "N163 1.02", "N167": "H168 1.01, H170 1.01, H169 1.02"}, "bader_charges_e": {"Hf159": 2.55, "Cl160": -0.77, "N163": -1.19, "H164": 0.43, "N167": -1.11}, "gap_eV": {"r²SCAN+rVV10": 3.45, "HSE06-D3(BJ)": 4.43}, "dipole_e_Å": -0.13}, {"state": "intermediate 3", "is": "a minimum", "energy_eV": -0.8, "lengths_Å": {"Hf159–N163": 2.26, "N163–H164": 1.03, "Hf159–Cl160": 4.6, "H164–N167": 2.0, "H164–Cl160": 3.35}, "bonded_neighbours_Å": {"Hf159": "N97 2.09, N163 2.26, N143 2.32, N133 2.33, N151 2.60, Cl162 2.45, Cl161 2.56, Si86 2.83", "Cl160": "none", "N163": "H165 1.02, H164 1.03, H166 1.04, Hf159 2.26", "H164": "N163 1.03", "N167": "H168 1.01, H170 1.01, H169 1.02"}, "bader_charges_e": {"Hf159": 2.55, "Cl160": -0.79, "N163": -1.26, "H164": 0.44, "N167": -1.1}, "gap_eV": {"r²SCAN+rVV10": 3.31, "HSE06-D3(BJ)": 4.32}, "dipole_e_Å": -0.47}, {"state": "intermediate 4", "is": "a minimum", "energy_eV": -0.76, "lengths_Å": {"Hf159–N163": 2.26, "N163–H164": 1.04, "Hf159–Cl160": 4.65, "H164–N167": 1.89, "H164–Cl160": 3.25}}, {"state": "saddle 3", "is": "a saddle", "energy_eV": -0.45, "lengths_Å": {"Hf159–N163": 2.14, "N163–H164": 1.47, "Hf159–Cl160": 5.08, "H164–N167": 1.17, "H164–Cl160": 3.06}, "angles_deg": {"H164–N163–Hf159": 112, "Cl160–Hf159–N163": 25}, "imaginary_wavenumber_per_cm": 160, "bonded_neighbours_Å": {"Hf159": "N97 2.10, N163 2.14, N143 2.33, N133 2.44, N151 2.53, Cl162 2.48, Cl161 2.61, Si86 2.88", "Cl160": "none", "N163": "H166 1.02, H165 1.02, Hf159 2.14", "H164": "N167 1.17", "N167": "H170 1.01, H168 1.02, H169 1.04, H164 1.17"}, "bader_charges_e": {"Hf159": 2.56, "Cl160": -0.81, "N163": -1.33, "H164": 0.52, "N167": -1.13}, "gap_eV": {"r²SCAN+rVV10": 3.52, "HSE06-D3(BJ)": 4.49}, "dipole_e_Å": -0.06}, {"state": "the path's end", "is": "a minimum", "energy_eV": -0.46, "lengths_Å": {"Hf159–N163": 2.1, "N163–H164": 1.72, "Hf159–Cl160": 5.1, "H164–N167": 1.08, "H164–Cl160": 3.09}, "bonded_neighbours_Å": {"Hf159": "N97 2.10, N163 2.10, N143 2.32, N133 2.48, N151 2.54, Cl162 2.49, Cl161 2.62, Si86 2.91", "Cl160": "none", "N163": "H166 1.01, H165 1.02, Hf159 2.10", "H164": "N167 1.08", "N167": "H170 1.01, H168 1.02, H169 1.05, H164 1.08"}, "bader_charges_e": {"Hf159": 2.55, "Cl160": -0.8, "N163": -1.34, "H164": 0.51, "N167": -1.13}, "gap_eV": {"r²SCAN+rVV10": 3.71, "HSE06-D3(BJ)": 4.63}, "dipole_e_Å": 0.02}, {"state": "the surface after the step", "is": "a minimum", "lengths_Å": {"Hf159–N163": 2.11}, "stiff_vibrations_per_cm": [1564, 3468, 3549], "bonded_neighbours_Å": {"Hf159": "N163 2.11, N97 2.11, N143 2.31, N133 2.52, N151 2.55, Cl162 2.50, Cl161 2.54", "N163": "H166 1.02, H165 1.02, Hf159 2.11"}, "bader_charges_e": {"Hf159": 2.54, "N163": -1.31}, "gap_eV": {"r²SCAN+rVV10": 4.04, "HSE06-D3(BJ)": 4.79}, "band_edges_from_the_vacuum_eV": {"r²SCAN+rVV10": {"highest_filled": -5.6, "lowest_empty": -1.56}, "HSE06-D3(BJ)": {"highest_filled": -6.2, "lowest_empty": -1.41}}, "dipole_e_Å": -0.37}, {"state": "the leaving gas", "is": "a molecule of NH₄Cl", "lengths_Å": {"H164–N167": 1.57, "H164–Cl160": 1.38}, "stiff_vibrations_per_cm": [1658, 1658, 1712, 3481, 3604, 3606], "bonded_neighbours_Å": {"Cl160": "H164 1.38", "H164": "Cl160 1.38", "N167": "H170 1.01, H169 1.01, H168 1.01"}, "bader_charges_e": {"Cl160": -0.56, "H164": 0.43, "N167": -1.05}, "homo_lumo_gap_eV": {"r²SCAN+rVV10": 6.22, "HSE06-D3(BJ)": 6.55}}]}, "structures": {"about": "Positions in Å of the reacting groups and the atoms that hold them, with the vacuum along +z. The slab is periodic in its plane, so two bonded atoms may be printed a cell apart. The minima and saddles are r²SCAN+rVV10's.", "the path's start": "Hf159 -0.41 10.04 15.04; Cl160 -2.19 11.40 16.12; N163 -3.92 8.35 16.98; H164 -3.79 9.35 17.08; H165 -4.64 8.08 17.64; H166 -3.05 7.94 17.30; N167 -6.95 13.88 16.52; H168 -7.74 13.53 17.05; H169 -6.28 14.20 17.21; H170 -7.27 14.70 16.02", "saddle 1": "Hf159 -0.45 9.98 15.08; Cl160 -2.20 11.67 15.71; N163 -2.12 9.38 17.61; H164 -2.93 9.93 17.88; H165 -2.18 8.47 18.04; H166 -1.31 9.84 18.01; N167 -7.03 13.91 16.54; H168 -7.83 13.56 17.07; H169 -6.38 14.28 17.22; H170 -7.36 14.70 15.99", "saddle 2": "Hf159 -0.33 9.98 15.12; Cl160 -2.22 12.55 16.02; N163 -1.64 9.94 17.09; H164 -2.66 9.86 17.01; H165 -1.29 9.17 17.66; H166 -1.47 10.81 17.58; N167 -4.64 10.39 16.86; H168 -5.34 10.26 17.59; H169 -4.20 11.29 17.01; H170 -5.14 10.48 15.98", "saddle 3": "Hf159 -0.38 10.09 15.04; Cl160 -2.78 14.21 16.79; N163 -1.95 11.12 16.08; H164 -1.54 11.49 17.44; H165 -2.21 12.09 15.88; H166 -2.83 10.64 16.23; N167 -1.26 12.07 18.42; H168 -0.25 12.08 18.46; H169 -1.66 13.01 18.22; H170 -1.66 11.67 19.26", "the path's end": "Hf159 -0.44 10.11 15.04; Cl160 -2.79 14.23 16.92; N163 -2.05 11.20 15.84; H164 -1.75 11.38 17.52; H165 -2.11 12.22 15.88; H166 -3.01 10.89 15.81; N167 -1.51 11.94 18.41; H168 -0.49 11.93 18.45; H169 -1.89 12.89 18.18; H170 -1.92 11.56 19.25"}, "run_times": ["search for the lowest product with the learned potential PET-MAD and D3(BJ), 2 runs (164 to 170 atoms): 519 to 1,128 s each on 16 vCPUs (AMD EPYC).", "first guesses at the step's saddles with the learned potential PET-MAD and D3(BJ), 2 runs (164 to 170 atoms): 835 to 988 s each on 16 vCPUs (AMD EPYC).", "relaxations with a learned potential, and not DFT, 3 runs (162 to 170 atoms): 32 to 46 s each on one shared H100.", "checks of the proposed structures with the learned potential PET-MAD and D3(BJ), 3 runs (164 to 170 atoms): 44 to 437 s each on 8 vCPUs (AMD EPYC).", "r²SCAN+rVV10 relaxation in our DFT code, with the learned potential PET-MAD choosing the steps, 15 runs (159 to 170 atoms): 32 to 118 s each on 16 vCPUs (AMD EPYC, Intel Xeon).", "r²SCAN+rVV10 single point in our DFT code, with a search for lower electronic states, 24 runs (159 to 170 atoms): 38 to 281 s each on 16 vCPUs (AMD EPYC, Intel Xeon).", "r²SCAN+rVV10 relaxation of a molecule in our DFT code, with the learned potential PET-MAD choosing the steps, 3 runs (4 to 6 atoms): 14 to 38 s each on 8 vCPUs (AMD EPYC).", "r²SCAN+rVV10 single point of a molecule in our DFT code, with a search for lower electronic states, 3 runs (4 to 6 atoms): 14 to 28 s each on 8 vCPUs (AMD EPYC).", "search for the step's paths with the learned potential PET-MAD and D3(BJ) (170 atoms): 12,362 s on 16 vCPUs (AMD EPYC).", "searches for saddles and their ends with a learned potential, and not DFT, 3 runs (170 atoms): 31 to 664 s each on one shared H100.", "turning groups about their bonds, with no energies: 5 s on 4 vCPUs (AMD EPYC).", "r²SCAN+rVV10 search for saddles and their ends in our DFT code, with the learned potential PET-MAD choosing the steps (170 atoms): 2,050 s on 16 vCPUs (AMD EPYC).", "rev-vdW-DF2 single point of a molecule in our DFT code, with a search for lower electronic states, 2 runs (4 to 6 atoms): 11 to 19 s each on 8 vCPUs (AMD EPYC).", "RPBE single point of a molecule in our DFT code, with a search for lower electronic states, 2 runs (4 to 6 atoms): 7 to 15 s each on 8 vCPUs (AMD EPYC).", "HSE06-D3(BJ) single point of a molecule in our DFT code, with a search for lower electronic states, 2 runs (4 to 6 atoms): 15 to 20 s each on 8 vCPUs (AMD EPYC).", "ωB97M-V single point of a molecule in our DFT code, with a search for lower electronic states, 2 runs (4 to 6 atoms): 38 to 67 s each on 8 vCPUs (AMD EPYC).", "rev-vdW-DF2 single point in our DFT code, with a search for lower electronic states, 2 runs (162 to 170 atoms): 55 to 76 s each on 16 vCPUs (AMD EPYC).", "RPBE single point in our DFT code, with a search for lower electronic states, 2 runs (162 to 170 atoms): 47 to 58 s each on 16 vCPUs (AMD EPYC).", "HSE06-D3(BJ) single point in our DFT code, with a search for lower electronic states, 2 runs (162 to 170 atoms): 16 to 17 s each on one H200.", "ωB97M-V single point in our DFT code, with a search for lower electronic states, 2 runs (162 to 170 atoms): 29 to 37 s each on one H200.", "rev-vdW-DF2 single points on 6 structures in our DFT code, with a search for lower electronic states (170 atoms): 403 s on 16 vCPUs (AMD EPYC).", "RPBE single points on 6 structures in our DFT code, with a search for lower electronic states (170 atoms): 253 s on 16 vCPUs (AMD EPYC).", "HSE06-D3(BJ) single points on 6 structures in our DFT code, with a search for lower electronic states (170 atoms): 86 s on one H200.", "ωB97M-V single points on 6 structures in our DFT code, with a search for lower electronic states (170 atoms): 196 s on one H200.", "r²SCAN+rVV10 force constants by finite differences in our DFT code, 8 runs (162 to 170 atoms): 116 to 1,218 s each on 16 vCPUs (AMD EPYC, Intel Xeon).", "r²SCAN+rVV10 force constants by finite differences in our DFT code, 2 runs (4 to 6 atoms): 47 to 132 s each on 8 vCPUs (AMD EPYC)."]}